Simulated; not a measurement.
{"series": "adsorption of a growth species, as the crystal changes (reaction: Sb₂(g) → Sb₂*; face: (110); cover: none)", "what_changes": "the crystal", "about": "These values are gathered from the members' own records, and the series may have further members that aren't given here. A pair of members is compared in the methods that have both. The methods disagree on it if two put it in opposite orders, each by more than any stated margin, and it's otherwise too close to tell if one is within that margin. Signs are counted likewise. A percentage is null where the mean size is within the margin. Agreement between methods doesn't show that they're right.", "quantities": [{"quantity": "the adsorption energy, in eV", "methods_and_checks": ["Plane-wave PAW DFT on slabs in the DFT code, with no zero-point terms. A learned potential proposed the structures, r²SCAN+rVV10 converged them, and any other method is a single point on those. This sort of step hasn't been checked against measurements. Where 17 of our saddles' energies from the gas were set against experiments, mostly for small molecules on silicon and metals, r²SCAN+rVV10 was off by 0.38 eV on average (70% of their mean size), and too low in 16. On the same structures the error was 0.30 eV (55%) in rev-vdW-DF2, 0.28 eV (51%) in RPBE. RPBE has no dispersion term, so can put a state that dispersion binds, as it does a large adsorbed molecule, far too high. The methods' agreement is therefore also counted without it."], "members": [{"member": "GaAs", "note": "Its own record lists a doubt. It opens a bond of the surface's as it binds.", "r²SCAN+rVV10": -1.95, "HSE06-D3(BJ)": -2.46, "rev-vdW-DF2": -1.83, "RPBE": -1.05, "ωB97M-V": -1.84}, {"member": "GaSb", "note": "Its own record lists a doubt. It opens a bond of the surface's as it binds.", "r²SCAN+rVV10": -2.09, "HSE06-D3(BJ)": -2.56, "rev-vdW-DF2": -1.94, "RPBE": -1.23}, {"member": "InAs", "note": "Its own record lists a doubt. It opens a bond of the surface's as it binds.", "r²SCAN+rVV10": -1.95, "HSE06-D3(BJ)": -2.39, "rev-vdW-DF2": -1.82, "RPBE": -1.1, "ωB97M-V": -1.79}, {"member": "InP", "note": "Its own record lists a doubt. It opens a bond of the surface's as it binds.", "r²SCAN+rVV10": -2.11, "HSE06-D3(BJ)": -2.53, "rev-vdW-DF2": -1.95, "RPBE": -1.2, "ωB97M-V": -1.98}], "agreement": {"margin": 0.03, "all methods but RPBE": {"on_each_member's_sign": {"agree": 4, "disagree": 0}, "on_each_pair's_order": {"agree": 4, "disagree": 0, "too_close_to_tell": 2}}, "all methods": {"on_each_member's_sign": {"agree": 4, "disagree": 0}, "on_each_pair's_order": {"agree": 4, "disagree": 1, "too_close_to_tell": 1}}, "HSE06-D3(BJ) against r²SCAN+rVV10": {"on_each_member's_sign": {"agree": 4, "disagree": 0}, "on_each_pair's_order": {"agree": 4, "disagree": 0, "too_close_to_tell": 2}, "mean_difference": -0.46, "mean_absolute_difference_as_percent_of_the_mean_size": 22.7, "mean_absolute_difference_in_changes_between_members_as_percent_of_their_mean_size": 48.4}, "rev-vdW-DF2 against r²SCAN+rVV10": {"on_each_member's_sign": {"agree": 4, "disagree": 0}, "on_each_pair's_order": {"agree": 4, "disagree": 0, "too_close_to_tell": 2}, "mean_difference": 0.14, "mean_absolute_difference_as_percent_of_the_mean_size": 6.9, "mean_absolute_difference_in_changes_between_members_as_percent_of_their_mean_size": 22.6}, "ωB97M-V against r²SCAN+rVV10": {"on_each_member's_sign": {"agree": 3, "disagree": 0}, "on_each_pair's_order": {"agree": 2, "disagree": 0, "too_close_to_tell": 1}, "mean_difference": 0.133, "mean_absolute_difference_as_percent_of_the_mean_size": 6.7, "mean_absolute_difference_in_changes_between_members_as_percent_of_their_mean_size": 31.3}, "RPBE against r²SCAN+rVV10": {"on_each_member's_sign": {"agree": 4, "disagree": 0}, "on_each_pair's_order": {"agree": 4, "disagree": 0, "too_close_to_tell": 2}, "mean_difference": 0.88, "mean_absolute_difference_as_percent_of_the_mean_size": 43.5, "mean_absolute_difference_in_changes_between_members_as_percent_of_their_mean_size": 35.5}}}]}